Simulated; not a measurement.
{"step": "CH2CHC* → CH2* + CHC*", "face": "PtSi(011)", "about": "Part of a network of reactions for the thermal atomic layer deposition of PtSi on itself. The slab was cut from the crystal at rev-vdW-DF2's lattice (a = 5.657, b = 3.626, c = 5.967 Å), and is 8.2 Å thick, with its lowest 50% of atoms held and Si outermost. In rev-vdW-DF2 it had the lowest surface energy of 37 endings of 9 low-index faces that aren't polar, each in its smallest cell, at chemical potentials midway between those of the film's equilibria with its two neighbouring solids. In rev-vdW-DF2's tests of this slab with Cl, CO and an adatom, a finer k-mesh than the energies' moved an energy of adsorption by up to 0.02 eV (1.4%), and more held layers by 0.11 eV (9.7%), where the percentages are of those energies' mean size.", "method": "Plane-wave PAW DFT in our DFT code. rev-vdW-DF2 made the structures and vibrations, from starts that learned potentials proposed, and r²SCAN+rVV10, optB88-vdW and RPBE are single points on those structures. optB88-vdW is close kin to rev-vdW-DF2, so their agreement shows little, and RPBE has no dispersion, so it binds large fragments too weakly. A star marks what is adsorbed. Each fragment is alone in its cell on a clean face, where a film that grows is crowded and rough. Energies are electronic, with no zero-point energy unless they say so. The slab is Pt48Si48, with its lowest 48 atoms held, in a cell of 1.58 nm² by 25 Å, with a dipole correction. Its k-mesh is 2×2 shifted for structures and 2×2 shifted for energies, which are extrapolated from a Gaussian smearing of 0.2 eV. Each energy had a search for lower electronic states. rev-vdW-DF2's also tested for a magnet, and the other methods have spin only where it found one. Wavenumbers are with the slab held still, so by the reduced mass the stretch of a bond to one of its atoms is too low, by up to about half where that atom is much the lighter. Reactants and products are each at their lowest found, and apart, from runs that aren't among those timed here. Atoms count as bonded within 1.22 times the sum of their covalent radii plus 0.1 Å, and hollows of different stacking aren't told apart.", "search": "The learned potential PET-MAD began 18 scans and 40 guesses with the bonds half made, and refined the lowest, which it also tried at 24 other places. Another learned potential climbed from 32 copies of the lowest tops. DFT tried 2 of the lowest paths, and a lower one may exist. Moves between sites and conformers are taken to be faster than the step. One calculator jumped between all these structures, which is the likely cause of any warning on its trajectory's energy.", "known_errors": ["Against 15 barriers of small molecules on Ru, Rh, Ir and NiAl, derived from measurements (three are those of functionals that match molecular beams, one of them RPBE), the mean absolute error was 0.41 eV (46% of the mean size) in rev-vdW-DF2, 0.50 (55%) in r²SCAN+rVV10, 0.35 (39%) in optB88-vdW and 0.16 (18%) in RPBE. On average rev-vdW-DF2 put the 7 from the gas 0.56 eV (77%) too low, the 5 splittings on the surface 0.29 eV (31%) too low and the 3 recombinations 0.28 eV (22%) too high. In rev-vdW-DF2, 29 differences between them of over 0.2 eV (0.87 on average) were 58% off, and 86% had the right sign. So rev-vdW-DF2 missed our pass mark (0.2 eV and 25%, with differences under 50% off and 85% right in sign). RPBE met it. Trends between faces are barely tested. No measured case had a halogen, a precursor or a large ligand, or was on Mo or a silicide.", "A random 162 steps were searched again on PET-MAD alone, about three times as hard and from another seed. In rev-vdW-DF2 its top was over 0.1 eV lower (about 14% of a typical barrier) in 24, and that much higher in 11. Only 10 of the lower ones were converged saddles that lead to the products, and those were at most 0.5 eV lower.", "As a test of the program alone, VASP made r²SCAN+rVV10 single points on the same structures for 1099 steps of smaller fragments without spin. Its barriers differed from our DFT code's by a mean 0.004 eV (0.6% of their mean size), and by at most 0.03."], "outcome": "The top is a saddle that was converged on DFT's forces, with a negative curvature along its mode. DFT relaxations from its two sides gave the structures before and after it. Those could stop at 0.05 eV/Å, so either may be a shelf and no true minimum.", "top_above_the_reactants_eV": {"rev-vdW-DF2": 1.56, "r²SCAN+rVV10": 1.6, "optB88-vdW": 1.42, "RPBE": 1.44, "range": "0.18 eV, 12% of their mean size (0.18 eV without RPBE)"}, "reaction_energy_eV": {"rev-vdW-DF2": 0.76, "r²SCAN+rVV10": 0.75, "optB88-vdW": 0.65, "RPBE": 0.62, "range": "0.14 eV, 20% of their mean size (0.11 eV without RPBE)", "signs": "agree"}, "rates": {"about": "By transition-state theory, at kT/h over the highest in free energy of the top and the two sides, with no tunnelling, diffusion or count of equivalent paths. Where two fragments meet, a constant is per site, and is to be multiplied by both coverages. The adsorbate's atoms vibrate harmonically on a rigid slab, with imaginary modes and those under 50 cm⁻¹ raised to that, which understates the entropy of what is loosely bound.", "°C": [200, 300, 400], "forward": {"rev-vdW-DF2_zero_point_change_to_the_top_eV": -0.13, "rev-vdW-DF2_prefactor_over_the_top_at_300_°C_per_s": "8.0e+13", "log10_rate_constant_per_s": {"rev-vdW-DF2": [-1.4, 1.4, 3.4], "r²SCAN+rVV10": [-1.9, 1.0, 3.0], "optB88-vdW": [0.0, 2.6, 4.4], "RPBE": [-0.2, 2.4, 4.2], "range": [1.9, 1.6, 1.4], "range_without_RPBE": [1.9, 1.6, 1.4]}}, "backward": {"rev-vdW-DF2_zero_point_change_to_the_top_eV": -0.04, "rev-vdW-DF2_prefactor_over_the_top_at_300_°C_per_s": "3.4e+12", "log10_rate_constant_per_s": {"rev-vdW-DF2": [4.4, 5.9, 6.9], "r²SCAN+rVV10": [3.9, 5.4, 6.5], "optB88-vdW": [4.7, 6.1, 7.1], "RPBE": [4.2, 5.7, 6.7], "range": [0.8, 0.7, 0.6], "range_without_RPBE": [0.8, 0.7, 0.6]}}}, "in_rev-vdW-DF2": {"apart": {"CH2CHC*": "C to 1 Pt and 1 Si; C to 1 Si", "CH2*": "C to 1 Pt and 1 Si", "CHC*": "C to 1 Si"}, "along_the_path": {"before": {"eV_against_the_top_on_the_structures_mesh": -1.27, "parting_C2–C4_Å": 1.49, "bonded": "C to 1 Pt and 1 Si; C to 1 Si"}, "top": {"eV_against_the_top_on_the_structures_mesh": 0.0, "parting_C2–C4_Å": 2.35, "bonded": "C to 1 Si (×2)"}, "after": {"eV_against_the_top_on_the_structures_mesh": -0.8, "parting_C2–C4_Å": 5.33, "bonded": "C to 1 Si; C to 1 Pt and 1 Si"}}, "at_the_top": {"bonds_to_the_slab_Å": {"C1–Si(s)": [1.8], "C4–Si(s)": [1.8]}, "own_bonds_Å": {"C1–C2": 1.25, "C2–H3": 1.08, "C4–H5": 1.1, "C4–H6": 1.09}, "bader_charge_e": -1.53, "bader_charges_e": {"C1": -0.72, "C2": -0.2, "H3": 0.14, "C4": -0.86, "H5": 0.04, "H6": 0.06}, "work_function_eV": {"clean": 5.07, "with_it": 4.82}, "largest_move_of_a_slab_atom_Å": 0.1, "wavenumbers_cm-1": "364i 74 133 151 265 311 502 516 607 635 683 704 794 1321 1839 3010 3110 3278", "structure_Å": "C1 0.00 0.00 1.63; C2 -0.47 -0.83 2.44; H3 -0.96 -1.11 3.36; C4 -0.34 -3.07 1.75; H5 -1.05 -3.58 2.41; H6 0.70 -3.06 2.11; Si(s) 0.51 0.34 -0.06; Si(s) -0.67 -2.96 -0.02"}}, "run_times": ["a search for a fragment's poses with the learned potential PET-MAD (102 atoms): 632 s on 16 vCPUs (AMD EPYC).", "a search for a step's saddles with the learned potential PET-MAD (102 atoms): 541 s on 16 vCPUs (AMD EPYC).", "rev-vdW-DF2 search for a saddle and its ends in our DFT code, with the learned potential PET-MAD choosing the steps (102 atoms): 1,057 s on 16 vCPUs (AMD EPYC).", "rev-vdW-DF2 relaxation of a slab in our DFT code (96 atoms): 43 s on 16 vCPUs (AMD EPYC).", "rev-vdW-DF2 single point on a slab in our DFT code, with a search for lower electronic states, 3 runs (96 to 102 atoms): 25 to 432 s each on 16 vCPUs (AMD EPYC).", "r²SCAN+rVV10 single point on a slab in our DFT code, with a search for lower electronic states, 2 runs (96 to 102 atoms): 137 to 198 s each on 16 vCPUs (AMD EPYC).", "optB88-vdW single point on a slab in our DFT code, with a search for lower electronic states, 2 runs (96 to 102 atoms): 42 to 46 s each on 16 vCPUs (AMD EPYC).", "RPBE single point on a slab in our DFT code, with a search for lower electronic states, 2 runs (96 to 102 atoms): 25 to 39 s each on 16 vCPUs (AMD EPYC).", "searches for saddles and their ends with a learned potential, and not DFT (102 atoms): 27 s on one shared H100.", "rev-vdW-DF2 force constants of an adsorbate by finite differences in our DFT code (102 atoms): 805 s on 16 vCPUs (AMD EPYC)."]}